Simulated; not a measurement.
{"subject": "A step of wet etching: the Si–N bond of Si(OH)₃–NHSi(CH₃)₃, attacked in water by HF, with 3 further water molecules", "context": "The cluster is a free molecule that stands for one site of SiCN, with no lattice to hold it. The etchant is met in dilute HF. Clusters and etchants are crossed systematically, so this needn't be a workable etch, and one step's rate isn't a film's etch rate.", "cluster_smiles": "C[Si](C)(C)[NH:2][Si:1](O)(O)O", "etchant_smiles": "[FH:3]", "numbered_atoms": "1 is the centre, 2 leaves it, and 3 or an atom like it attacks. Protons on N, O, S and halogens are free to move, so the names are of the starting forms.", "total_charge": 0, "method": {"search": "A learned potential (OrbMol-v2), with a correction for the solvent that we fitted to DFT, searched at random for the complexes, intermediates and saddles, with protons passing directly or by way of the other molecules. It kept only paths on which the named etchant breaks the named bond, though a water may bind the centre too, and which leave the cluster's other bonds whole. So an attack by another of the molecules, on another bond or on a capping group may be faster. Most of that search ran on a quicker network that we taught to copy the potential, which then refined the lowest. All structures are closed shells, so no path by way of radicals, or of the solid's own electrons and holes, was searched.", "structures_and_vibrations": "B3LYP-D4 in PySCF, in a C-PCM continuum of water with SMD's radii (but at least 2 Å for metals), then converged the lowest candidates, followed each saddle downhill to both its ends by relaxations in short steps, and gave the vibrations, by differences of its forces. Its basis is def2-SVP on H to F, and def2-TZVP on heavier atoms without the main groups' f functions, with diffuse functions on N, chalcogens and halogens. Every structure, vibration and energy here is from DFT or beyond. ", "energies": "Final energies are single points by PySCF, in the def2-TZVPD basis with density fitting, in SMD's continuum of water at 25 °C, with SMD18's radii for Br and I and at least 2 Å for each metal. Elements past Kr have def2's scalar-relativistic core potentials, and there is no other relativity, no spin–orbit coupling and no counterpoise correction. The second continuum is C-PCM, with 1.2 times the van der Waals radii (1.32 Å for H, and at least 2.4 Å for metals) and no surface tensions. The values in a vacuum are on the same structures. There most ions with two or more negative charges don't bind their last electrons, which only the basis holds in. CCSD(T) is a composite estimate of its basis limit in a vacuum, with ωB97M-V's solvation energy added: Hartree–Fock in quadruple zeta, MP2's correlation extrapolated from triple and quadruple zeta (both by PySCF), and Psi4's DLPNO-CCSD(T) less its local MP2 in triple zeta, with its normal cut-offs, but for a tight one on pairs and looser ones on triples. The bases are jun-cc-pV(n+d)Z for H, B to F and Al to Cl, cc-pwCVnZ for the d block, and aug-cc-pwCVnZ less its highest diffuse shell for the heavier p block, with core potentials from Cu on. The d block's outer cores and the heavier p block's d shells are correlated, and other cores are frozen. On 14 small reactions of ours, the local approximation was 0.014 eV (0.6% of their mean size) from canonical CCSD(T) on average, and at most 0.04 eV (3%), and bound every complex a little too weakly.", "charges_and_bond_orders": "Charges, Wiberg's bond orders (both in intrinsic atomic orbitals) and frontier levels are ωB97M-V's in SMD. Atoms are numbered by their lines in that point's own structure, and angles are in degrees.", "free_energies": "A free energy adds to each method's energy the zero-point and thermal terms of a rigid rotor and harmonic oscillator, with Grimme's free-rotor entropy for soft modes, at 1 mol/L. Each state is the lowest arrangement that was found for it, with no symmetry number or entropy of conformers, so values are for one bond. Changes of conformer and of hydrogen bonds, the moves of protons away from an intermediate's centre or within the reactants' and products' complexes, and a metal's uptake of water are all taken to be fast.", "barriers_and_rates": "The barrier is the largest rise in free energy along the path, from the separate reactants, their complex, or any intermediate that is reached before that rise's top. B3LYP-D4, with estimated thermal terms, judges which minima off the path are so reached. But where such a minimum seemed deep enough to raise the barrier, and its way in lay within about 30 kJ/mol of that top, ωB97M-V at 25 °C settles it for all methods. Every method's barrier is along the path that is lowest by ωB97M-V, which needn't be its own lowest. Rates are Eyring's, with no tunnelling or recrossing. The continuum is that of pure water at 25 °C at every temperature, which is a rough stand-in for a hot or concentrated bath, and its own entropy is counted in the energy. Bringing molecules together costs a gas's entropy here, so a barrier from the separate reactants probably grows too fast with temperature, by roughly 15 kJ/mol in 100 K, and these rates give no reliable activation energy."}, "known_errors": "These calculations missed their check against measurements, in every method. On 31 measured rates of molecules in water, ωB97M-V's barriers are 13 kJ/mol (17%) off on average, which is over a hundredfold in rate. It orders 49 of 53 clearly different pairs of molecules' rates rightly, but its differences are about as far off as the measured ones are large. Against 19 etch rates of Si, Ge and their compounds, each taken as one site's barrier, it's 27 kJ/mol (30%) off, and orders only 16 of 21 clear pairs rightly, so it doesn't predict selectivities. Its 22 activation energies are 30 kJ/mol (51%) too low on average. No molecule tested an oxidation, fluoride's attack on Si, or any bond of Si or Ge but Si–O, and nothing tested HfO₂, ZrO₂, a low-k film or any III–V compound but AlN. For Si–N bonds, ωB97M-V's barriers are 38 kJ/mol (40%) too low on average against six etch rates of silicon nitride, and they wrongly make it faster than silica in dilute HF. In our own tests, three new searches in place of the one, with an earlier and less thorough way of following them up, moved 102 barriers by 4 kJ/mol (6%) on average, 13 of them by over 10, and by at most 26. Converging and vibrating the structures again in a triple-zeta basis on every atom moved 21 smaller cases' barriers by 1.2 kJ/mol (1.4%) on average, and by at most 4. The forces leave out the grid's response. Adding it, on a finer grid, moved 34 structures' free energies by 0.3 kJ/mol on average (0.4% of a typical barrier), and by at most 3.", "separate_reactants": {"about": "The zero of every level is the cluster alone at 1 mol/L, and the etchant together with its waters at 1 mol/L, each in the continuum.", "cluster": {"centre": "Si6", "centre's_charge": 1.9, "centre's_neighbours": [{"atoms": "Si6–N5", "group": "NH(Si), which leaves", "length_ang": 1.694, "bond_order": 0.82, "charge": -1.2, "hydrogen_bonds_accepted": 0}, {"atoms": "Si6–O7", "group": "OH", "length_ang": 1.649, "bond_order": 0.74, "charge": -0.92, "hydrogen_bonds_accepted": 0, "angle_from_the_leaving_atom": 105}, {"atoms": "Si6–O8", "group": "OH", "length_ang": 1.648, "bond_order": 0.73, "charge": -0.92, "hydrogen_bonds_accepted": 0, "angle_from_the_leaving_atom": 115}, {"atoms": "Si6–O9", "group": "OH", "length_ang": 1.648, "bond_order": 0.73, "charge": -0.92, "hydrogen_bonds_accepted": 0, "angle_from_the_leaving_atom": 115}], "highest_filled_eV": -9.479, "lowest_empty_eV": 0.678}, "etchant_with_its_waters": {"molecules": "HF + 3 H₂O", "highest_filled_eV": -11.694}}, "mechanism": "associative: the centre takes a new group, and the bond breaks afterwards", "lowest_path_found": [{"point": "the reactants' complex", "molecules": "Si₂C₃H₁₄NO₃⁺ + F⁻ + 3 H₂O", "free_energy_at_25_C_kJ_per_mol": {"ωB97M-V": 14.8, "PBE0-D3(BJ)": 5.0, "r²SCAN-D4": 2.1, "LC-ωPBE-D3(BJ)": 9.3, "ωB97M-V in C-PCM": 18.7}, "energy_without_thermal_terms_by_ωB97M-V_kJ_per_mol": -52.5, "centre": "Si6", "centre's_charge": 1.93, "centre's_neighbours": [{"atoms": "Si6–N5", "group": "NH₂(Si), which leaves", "length_ang": 1.819, "bond_order": 0.55, "charge": -0.97, "hydrogen_bonds_accepted": 0}, {"atoms": "Si6–O7", "group": "OH", "length_ang": 1.607, "bond_order": 0.82, "charge": -0.94, "hydrogen_bonds_accepted": 0, "angle_from_the_leaving_atom": 107}, {"atoms": "Si6–O8", "group": "OH", "length_ang": 1.628, "bond_order": 0.77, "charge": -0.9, "hydrogen_bonds_accepted": 0, "angle_from_the_leaving_atom": 107}, {"atoms": "Si6–O9", "group": "OH", "length_ang": 1.608, "bond_order": 0.83, "charge": -0.94, "hydrogen_bonds_accepted": 0, "angle_from_the_leaving_atom": 107}]}, {"point": "saddle 1", "what": "Between the two ends of its descents, Si6–F10 forms.", "unstable_mode_per_cm": "183i", "that_mode_mostly_changes": ["Si6–F10"], "free_energy_at_25_C_kJ_per_mol": {"ωB97M-V": 23.3, "PBE0-D3(BJ)": 28.0, "r²SCAN-D4": 18.1, "LC-ωPBE-D3(BJ)": 26.7, "ωB97M-V in C-PCM": 27.2}, "energy_without_thermal_terms_by_ωB97M-V_kJ_per_mol": -46.5, "centre": "Si6", "centre's_charge": 1.88, "centre's_neighbours": [{"atoms": "Si6–N5", "group": "NH₂(Si), which leaves", "length_ang": 1.863, "bond_order": 0.52, "charge": -0.93, "hydrogen_bonds_accepted": 0}, {"atoms": "Si6–O7", "group": "OH", "length_ang": 1.632, "bond_order": 0.78, "charge": -0.92, "hydrogen_bonds_accepted": 0, "angle_from_the_leaving_atom": 95}, {"atoms": "Si6–O8", "group": "OH", "length_ang": 1.629, "bond_order": 0.78, "charge": -0.92, "hydrogen_bonds_accepted": 0, "angle_from_the_leaving_atom": 95}, {"atoms": "Si6–O9", "group": "OH", "length_ang": 1.627, "bond_order": 0.78, "charge": -0.92, "hydrogen_bonds_accepted": 0, "angle_from_the_leaving_atom": 96}, {"atoms": "Si6–F10", "group": "F", "length_ang": 2.327, "bond_order": 0.19, "charge": -0.64, "hydrogen_bonds_accepted": 3, "angle_from_the_leaving_atom": 179}]}, {"point": "intermediate 1", "what": "an adduct", "molecules": "Si₂C₃H₁₄NO₃F + 3 H₂O", "free_energy_at_25_C_kJ_per_mol": {"ωB97M-V": -22.5, "PBE0-D3(BJ)": -16.5, "r²SCAN-D4": -21.2, "LC-ωPBE-D3(BJ)": -20.8, "ωB97M-V in C-PCM": -12.9}, "energy_without_thermal_terms_by_ωB97M-V_kJ_per_mol": -99.8, "centre": "Si6", "centre's_charge": 1.9, "centre's_neighbours": [{"atoms": "Si6–N5", "group": "NH₂(Si), which leaves", "length_ang": 1.943, "bond_order": 0.44, "charge": -0.92, "hydrogen_bonds_accepted": 0}, {"atoms": "Si6–O7", "group": "OH", "length_ang": 1.674, "bond_order": 0.69, "charge": -0.89, "hydrogen_bonds_accepted": 1, "angle_from_the_leaving_atom": 88}, {"atoms": "Si6–O8", "group": "OH", "length_ang": 1.665, "bond_order": 0.71, "charge": -0.91, "hydrogen_bonds_accepted": 0, "angle_from_the_leaving_atom": 88}, {"atoms": "Si6–O9", "group": "OH", "length_ang": 1.681, "bond_order": 0.68, "charge": -0.88, "hydrogen_bonds_accepted": 1, "angle_from_the_leaving_atom": 87}, {"atoms": "Si6–F10", "group": "F", "length_ang": 1.718, "bond_order": 0.51, "charge": -0.65, "hydrogen_bonds_accepted": 0, "angle_from_the_leaving_atom": 179}]}, {"point": "saddle 2", "what": "Between the two ends of its descents, Si6–N5 breaks.", "unstable_mode_per_cm": "84i", "that_mode_mostly_changes": ["N5–Si6"], "free_energy_at_25_C_kJ_per_mol": {"ωB97M-V": -6.4, "PBE0-D3(BJ)": -0.3, "r²SCAN-D4": -8.0, "LC-ωPBE-D3(BJ)": 2.1, "ωB97M-V in C-PCM": -0.1}, "energy_without_thermal_terms_by_ωB97M-V_kJ_per_mol": -72.2, "centre": "Si6", "centre's_charge": 1.97, "centre's_neighbours": [{"atoms": "Si6–N5", "group": "NH₂(Si), which leaves", "length_ang": 2.675, "bond_order": 0.13, "charge": -0.98, "hydrogen_bonds_accepted": 0}, {"atoms": "Si6–O7", "group": "OH", "length_ang": 1.615, "bond_order": 0.81, "charge": -0.93, "hydrogen_bonds_accepted": 0, "angle_from_the_leaving_atom": 82}, {"atoms": "Si6–O8", "group": "OH", "length_ang": 1.65, "bond_order": 0.7, "charge": -0.89, "hydrogen_bonds_accepted": 1, "angle_from_the_leaving_atom": 78}, {"atoms": "Si6–O9", "group": "OH", "length_ang": 1.638, "bond_order": 0.75, "charge": -0.9, "hydrogen_bonds_accepted": 0, "angle_from_the_leaving_atom": 80}, {"atoms": "Si6–F10", "group": "F", "length_ang": 1.635, "bond_order": 0.58, "charge": -0.61, "hydrogen_bonds_accepted": 0, "angle_from_the_leaving_atom": 177}], "other_imaginary_modes_counted_as_real_per_cm": ["29i"]}, {"point": "the products' complex", "molecules": "SiC₃H₁₂N⁺ + SiH₂O₃F⁻ + 3 H₂O", "free_energy_at_25_C_kJ_per_mol": {"ωB97M-V": -34.7, "PBE0-D3(BJ)": -39.2, "r²SCAN-D4": -45.2, "LC-ωPBE-D3(BJ)": -32.4, "ωB97M-V in C-PCM": -32.3}, "energy_without_thermal_terms_by_ωB97M-V_kJ_per_mol": -101.3, "centre": "Si6", "centre's_charge": 1.93, "centre's_neighbours": [{"atoms": "Si6–N5", "group": "NH₃(Si), which leaves", "length_ang": 3.854, "bond_order": 0, "charge": -0.79, "hydrogen_bonds_accepted": 0}, {"atoms": "Si6–O7", "group": "OH", "length_ang": 1.648, "bond_order": 0.71, "charge": -0.93, "hydrogen_bonds_accepted": 0}, {"atoms": "Si6–O8", "group": "OH", "length_ang": 1.64, "bond_order": 0.74, "charge": -0.95, "hydrogen_bonds_accepted": 0}, {"atoms": "Si6–O9", "group": "O", "length_ang": 1.575, "bond_order": 0.98, "charge": -1.09, "hydrogen_bonds_accepted": 2}, {"atoms": "Si6–F10", "group": "F", "length_ang": 1.639, "bond_order": 0.58, "charge": -0.61, "hydrogen_bonds_accepted": 0}]}], "barrier": {"at_25_C_kJ_per_mol": {"ωB97M-V": 23.3, "PBE0-D3(BJ)": 28.0, "r²SCAN-D4": 18.1, "LC-ωPBE-D3(BJ)": 26.7, "ωB97M-V in C-PCM": 27.2}, "range_over_the_methods_kJ_per_mol": 9.9, "that_range_as_percent_of_ωB97M-V's_barrier": 42, "by_ωB97M-V_it_runs": "from the separate reactants to saddle 1", "its_parts_by_ωB97M-V_kJ_per_mol": {"energy_in_a_vacuum": -49.6, "the_continuum": 3.0, "zero_point_energy": 16.9, "thermal_enthalpy": -1.4, "minus_T_times_entropy": 54.3}, "the_same_rise_by_the_structures'_B3LYP-D4_kJ_per_mol": 28.5}, "rates": [{"celsius": 25, "barrier_by_ωB97M-V_kJ_per_mol": 23.3, "log10_of_the_rate_per_second_with_1_mol_per_L_of_etchant": {"ωB97M-V": 8.7, "PBE0-D3(BJ)": 7.9, "r²SCAN-D4": 9.6, "LC-ωPBE-D3(BJ)": 8.1, "ωB97M-V in C-PCM": 8.0}, "log10_of_the_dilute_rate_constant_from_the_separate_reactants_by_ωB97M-V_L_per_mol_s": 8.7}, {"celsius": 80, "barrier_by_ωB97M-V_kJ_per_mol": 34.0, "log10_of_the_rate_per_second_with_1_mol_per_L_of_etchant": {"ωB97M-V": 7.8, "PBE0-D3(BJ)": 7.2, "r²SCAN-D4": 8.6, "LC-ωPBE-D3(BJ)": 7.3, "ωB97M-V in C-PCM": 7.3}}], "net_reaction": {"about": "That bond's reaction with the neutral reagent, between separate molecules in the continuum with no explicit water, each at 1 mol/L but for water, which is pure. Against eight measured equilibria, ωB97M-V's net reactions are 28 kJ/mol (109%) too favourable for the four in which HF replaces a borate's OH, and 6 (47%) off on average for the rest. Against the NBS tables (Wagman et al., J. Phys. Chem. Ref. Data 11, Suppl. 2, 1982), ωB97M-V in SMD hydrates a lone HF 14 kJ/mol (43%) too weakly, and a water 4 kJ/mol (16%) too strongly, which by itself makes the side with HF too high.", "smiles": "C[Si](C)(C)N[Si](O)(O)O + F >> C[Si](C)(C)N + O[Si](O)(O)F", "free_energy_at_25_C_kJ_per_mol": {"ωB97M-V": -69.4, "PBE0-D3(BJ)": -65.0, "r²SCAN-D4": -74.5, "LC-ωPBE-D3(BJ)": -62.8, "CCSD(T)": -70.8, "ωB97M-V in C-PCM": -73.1}, "energy_without_thermal_terms_by_ωB97M-V_kJ_per_mol": -57.2}, "starts_in_the_search": 9895, "series": ["Si(OH)₃ bound to N, in which what changes is the group that leaves", "Si(OH)₃–NHSi(CH₃)₃ with each etchant"], "structures_ang": {"the separate cluster": ["C 1.426 1.243 0.426", "Si 0.857 -0.470 -0.054", "C 1.363 -1.723 1.239", "C 1.576 -0.962 -1.709", "N -0.893 -0.446 -0.171", "Si -2.024 0.796 0.048", "O -3.482 0.090 -0.260", "O -2.001 1.513 1.532", "O -1.778 2.128 -0.890", "H 2.525 1.259 0.508", "H 1.133 1.993 -0.325", "H 1.011 1.551 1.399", "H 0.973 -2.724 0.988", "H 2.461 -1.797 1.310", "H 0.973 -1.445 2.232", "H 2.676 -1.025 -1.660", "H 1.308 -0.231 -2.490", "H 1.195 -1.949 -2.024", "H -1.311 -1.348 -0.408", "H -4.280 0.628 -0.155", "H -2.039 0.931 2.305", "H -1.669 1.986 -1.842"], "the reactants' complex": ["C -2.534 -1.093 -1.681", "Si -0.937 -1.537 -0.847", "C -1.094 -1.749 0.988", "C -0.069 -2.957 -1.668", "N 0.223 -0.103 -1.104", "Si -0.298 1.623 -0.863", "O -1.215 1.669 0.457", "O -1.145 2.043 -2.188", "O 1.030 2.531 -0.888", "F 2.159 0.799 2.603", "O 2.601 2.876 1.164", "O -0.343 1.253 2.871", "O 2.363 -0.729 0.540", "H -3.218 -1.955 -1.630", "H -3.031 -0.240 -1.192", "H -2.376 -0.848 -2.744", "H -1.679 -2.661 1.194", "H -0.107 -1.864 1.461", "H -1.610 -0.897 1.452", "H 0.914 -3.142 -1.206", "H 0.082 -2.763 -2.743", "H -0.673 -3.873 -1.567", "H 0.605 -0.176 -2.058", "H -0.863 1.514 1.393", "H -2.031 1.683 -2.339", "H 1.621 2.665 -0.080", "H 1.064 -0.295 -0.484", "H 2.453 2.099 1.781", "H 2.365 3.665 1.674", "H -0.422 2.054 3.411", "H 0.644 1.069 2.808", "H 3.209 -0.507 0.125", "H 2.312 -0.154 1.359"], "saddle 1": ["C -0.454 3.134 -2.606", "Si -0.586 2.250 -0.975", "C -2.260 2.465 -0.205", "C 0.825 2.658 0.156", "N -0.456 0.454 -1.437", "Si 0.047 -0.867 -0.223", "O -0.529 -2.115 -1.103", "O 1.641 -0.537 -0.293", "O -0.843 -0.317 1.023", "F 0.696 -2.522 1.279", "O -0.077 -4.621 -0.031", "O 3.240 -2.032 1.390", "O -0.670 -1.774 3.353", "H 0.510 2.923 -3.096", "H -1.265 2.831 -3.288", "H -0.528 4.222 -2.450", "H -3.051 2.078 -0.869", "H -2.449 3.540 -0.046", "H -2.335 1.953 0.765", "H 0.785 3.735 0.392", "H 0.771 2.098 1.101", "H 1.794 2.451 -0.323", "H -1.363 0.179 -1.838", "H -0.428 -3.043 -0.785", "H 2.285 -1.036 0.262", "H -0.828 -0.771 1.898", "H 0.192 0.383 -2.233", "H -0.866 -5.025 0.360", "H 0.260 -3.988 0.652", "H 3.763 -2.707 0.931", "H 2.335 -2.422 1.486", "H -0.109 -1.357 4.024", "H -0.045 -2.222 2.729"], "intermediate 1": ["C -0.747 -0.284 -3.021", "Si -0.250 -0.974 -1.367", "C 1.448 -1.736 -1.443", "C -1.490 -2.176 -0.684", "N -0.074 0.469 -0.242", "Si -1.523 1.178 0.841", "O -1.347 -0.157 1.835", "O -2.484 1.137 -0.518", "O -0.551 2.522 1.119", "F -2.787 1.813 1.814", "O 2.960 0.046 1.304", "O 0.996 -1.557 2.493", "O 2.190 2.673 1.250", "H -0.753 -1.094 -3.770", "H -0.029 0.481 -3.359", "H -1.749 0.167 -2.993", "H 2.200 -1.003 -1.779", "H 1.452 -2.578 -2.155", "H 1.755 -2.121 -0.458", "H -1.169 -2.575 0.290", "H -1.576 -3.023 -1.386", "H -2.484 -1.722 -0.568", "H 0.259 1.251 -0.818", "H -1.948 -0.166 2.595", "H 0.711 0.284 0.394", "H -0.956 3.192 1.690", "H 0.160 -1.097 2.270", "H 3.138 -0.197 0.383", "H 2.718 1.005 1.279", "H -3.386 1.457 -0.375", "H 1.692 -1.002 2.075", "H 1.203 2.653 1.233", "H 2.419 3.135 2.071"], "saddle 2": ["C -1.709 -1.251 -2.424", "Si -0.504 -0.037 -1.672", "C -1.297 1.630 -1.400", "C 1.001 0.145 -2.772", "N -0.033 -0.689 -0.097", "Si -1.458 -0.753 2.166", "O -0.140 -1.502 2.721", "O -1.299 0.869 1.910", "O -2.473 -1.572 1.175", "F -2.400 -0.776 3.501", "O 1.027 2.343 1.522", "O 2.356 -1.628 1.789", "O 3.064 0.749 0.642", "H -1.272 -2.262 -2.481", "H -2.648 -1.315 -1.848", "H -1.972 -0.941 -3.449", "H -2.216 1.544 -0.800", "H -1.559 2.087 -2.368", "H -0.610 2.315 -0.877", "H 1.741 0.821 -2.311", "H 1.490 -0.830 -2.937", "H 0.729 0.561 -3.757", "H 0.360 -1.631 -0.169", "H 0.762 -1.510 2.299", "H -1.885 1.439 2.432", "H 2.977 0.708 -0.323", "H -2.137 -1.723 0.280", "H 0.214 1.808 1.669", "H 1.240 2.717 2.390", "H 2.665 -0.781 1.376", "H 0.696 -0.119 0.334", "H 2.343 1.360 0.938", "H 2.950 -1.778 2.540"], "the products' complex": ["C 0.746 1.888 1.956", "Si -0.103 1.839 0.307", "C 0.961 1.157 -1.050", "C -0.931 3.440 -0.139", "N -1.467 0.619 0.487", "Si 0.760 -2.317 1.616", "O 0.881 -1.653 3.120", "O 2.168 -2.012 0.833", "O -0.566 -1.884 0.885", "F 0.759 -3.937 1.869", "O -2.398 0.011 -2.185", "O -0.758 -2.145 -1.706", "O 1.983 -2.300 -1.877", "H 0.050 2.196 2.753", "H 1.576 2.614 1.927", "H 1.162 0.903 2.220", "H 1.793 1.849 -1.257", "H 0.385 1.027 -1.980", "H 1.386 0.183 -0.766", "H -1.497 3.344 -1.080", "H -1.625 3.762 0.654", "H -0.176 4.232 -0.274", "H -1.103 -0.359 0.723", "H 1.703 -1.788 3.613", "H -1.986 0.508 -0.408", "H 2.325 -1.512 -2.327", "H -0.712 -2.097 -0.694", "H -3.308 -0.297 -2.310", "H -1.856 -0.813 -2.106", "H 2.163 -2.107 -0.154", "H -2.149 0.880 1.208", "H 0.999 -2.230 -1.950", "H -1.164 -3.001 -1.910"]}, "run_times": ["search by a learned potential (OrbMol-v2) plus a model of solvation (33 atoms): 1,065 s on 32 vCPUs (AMD EPYC).", "convergence of saddles, with the descents to their ends, by B3LYP-D4 in C-PCM water, in PySCF, 2 runs (33 atoms): 702 to 1,004 s each on 16 vCPUs (AMD EPYC).", "relaxation of the lowest candidates by B3LYP-D4 in C-PCM water, in PySCF, 3 runs (33 atoms): 410 to 570 s each on 16 vCPUs (AMD EPYC, Intel Xeon).", "vibrations by B3LYP-D4 in C-PCM water, in PySCF, 5 runs (33 atoms): 706 to 1,339 s each on 32 vCPUs (AMD EPYC, Intel Xeon).", "search by a learned potential (OrbMol-v2) plus a model of solvation, 3 runs (11 to 22 atoms): 29 to 242 s each on 16 vCPUs (AMD EPYC, Intel Xeon).", "relaxation of the lowest candidates by B3LYP-D4 in C-PCM water, in PySCF (22 atoms): 282 s on 8 vCPUs (AMD EPYC).", "vibrations by B3LYP-D4 in C-PCM water, in PySCF (22 atoms): 285 s on 16 vCPUs (AMD EPYC).", "relaxation of the lowest candidates by B3LYP-D4 in C-PCM water, in PySCF, 4 runs (2 to 16 atoms): 12 to 117 s each on 4 vCPUs (AMD EPYC).", "vibrations by B3LYP-D4 in C-PCM water, in PySCF, 4 runs (2 to 16 atoms): 7 to 258 s each on 4 vCPUs (AMD EPYC).", "search by a learned potential (OrbMol-v2) plus a model of solvation, 2 runs (2 to 8 atoms): 11 to 142 s each on 4 vCPUs (AMD EPYC).", "def2-TZVPD single points in PySCF, in four functionals in SMD water, and in ωB97M-V also in C-PCM and a vacuum, 5 runs (33 atoms): 733 to 889 s each on 8 vCPUs (AMD EPYC, Intel Xeon).", "def2-TZVPD single points in PySCF, in four functionals in SMD water, and in ωB97M-V also in C-PCM and a vacuum, 5 runs (2 to 22 atoms): 11 to 578 s each on 4 vCPUs (AMD EPYC)."]}